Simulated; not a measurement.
{"step": "Si–Si + HF → Si–F + H–Si", "site": "a vacancy of O", "place": "3.5 Å into the amorphous SiO₂ from interface 1, the Si face, (0001), of 4H-SiC under SiO₂", "stack": "SiO₂ on the polar faces of 4H-SiC", "series": ["the reactions of one O vacancy (at O232, a vacancy of O) in a stack of SiO₂ on the polar faces of 4H-SiC, by the reagent", "the step Si–Si + HF → Si–F + H–Si, at the O vacancy of amorphous SiO₂ in a stack of SiO₂ on the polar faces of 4H-SiC, by its depth at interface 1, the Si face, (0001), of 4H-SiC under SiO₂"], "model": "The clean cell has 282 atoms and is 11.1 × 11.1 Å in the plane. It repeats 15 Å of 4H-SiC and 11 Å of amorphous SiO₂, with no vacuum. In the plane the 4H-SiC has r²SCAN's lattice constant (a = 3.078 Å). The film is one small, fully bonded network of about 2.2 g/cm³, which stands in for the glass. Interface 1 has 11 Si–O bonds to the film, with one C adatom on three Si. Interface 2 has eight C–Si and three C–O bonds to the film. The cell is one of 48 networks that were annealed by switching bonds under a model of springs, with eight H atoms on chosen sorts of site. The learned potential PET-MAD relaxed the lowest, and r²SCAN chose among eight for a low energy, a clean gap, a small field in the channel and a usual density. The cell was aged until 47 anneals and pushes with PET-MAD proposed nothing that r²SCAN put 0.01 eV lower. r²SCAN then relaxed its atoms and its period. A real interface has many local structures, and this is only one.", "method": "Plane-wave PAW DFT in our DFT code, with waves that fade out about a cutoff of 510 eV and end at 561, the one k-point (¼, ¼, ¼) and 0.01 eV of Gaussian smearing. A model of springs sketched routes for this step, with its possible partners and the sides from which they meet. PET-MAD and another learned potential followed those, and proposed 5 routes. The meta-GGA r²SCAN took a single point at each one's top, and relaxed the ends of each, with all atoms free in a fixed lattice. It ran a climbing-image nudged elastic band of five inner images on 3 of them, and the one with about the lowest top is given, with a preference for the named bonds and for low ends. That path's top came before one of its bonds broke, so it was run again for the part in which that breaks, which is the part given. The screened hybrid HSE06 then relaxed that route's ends and band again. The values in the double range-separated hybrid HISS are single points on HSE06's structures. The values in r²SCAN+rVV10 and the GGA RPBE are single points on r²SCAN's structures. The periodic images of each stage's fitted dipole are removed by this study's own model of layered dielectrics. Every functional's start, top and end were solved with a search for lower electronic states. This is one step at one site of one model, and another mechanism can be lower. The energies have no vibrations, tunnelling or temperature.", "known_errors": "Against 10 measured activation energies of H₂'s reaction with dangling bonds and of the H's loss, with zero-point terms, HSE06 was 0.35 eV off on average (16% of their size). That missed our marks, but beat predicting no change between like cases. The others' mean misses were: HISS 0.36 eV (17%), r²SCAN 0.39 eV (18%). At the Si and Ge of a channel, its barriers counted from H₂ in the gas were on average 0.33 eV too low (21%), and its energies to free an H atom 0.48 eV too high (18%). Some of the measured barriers count from H₂ dissolved in the oxide, which could move that first error by 0.1 eV (6%) either way. Those are all in Si, SiGe, SiC or SiO₂, and no other material's, passivant's or step's energy was checked. In 162 cases drawn at random, a wider search from another seed found a top over 0.1 eV lower in r²SCAN for 11, by up to 1.05 eV (65% of its barrier). In 124 cases, VASP's r²SCAN barrier on the same structures differed by 0.01 eV on average (0.9%). A site alone was relaxed once from the clean stack's structure, with no search for lower forms. ", "notes": ["This is only the part of a route in which F283–H284 breaks, and its start is a well on that route. "], "conventions": "The reaction energy is the end's less the start's. Each is this route's own local minimum, with the reactants or the products side by side, and their lowest form can lie well under it. Atoms keep their numbers in the clean stack, but for added ones and the site's own H, which follow those, and z runs across the layers. Each near atom is given in one periodic image, so a bond may cross the cell's edge. An IAO charge is an atom's charge in our DFT code's intrinsic atomic orbitals.", "bonds_in_HSE06": {"broken": ["Si199–Si215", "F283–H284"], "formed": ["Si199–H284", "Si215–F283"]}, "reaction_energy_eV": {"HSE06": -2.56, "HISS": -2.88, "r²SCAN": -2.57, "r²SCAN+rVV10": -2.52, "RPBE": -2.1}, "agreement_of_the_functionals": {"spread_of_the_barrier": "0.16 eV, or 19% of HSE06's barrier", "all_give_the_reaction_energy_one_sign": true}, "paths": {"HSE06": {"distance_along_it_angstrom": [0.0, 0.83, 1.73, 2.55, 3.25, 4.11, 4.92], "uncorrected_energy_eV": [0.0, 0.46, 0.83, -0.89, -1.98, -2.49, -2.56], "lengths_angstrom": {"Si199–Si215": [2.49, 2.58, 2.8, 2.94, 3.17, 3.38, 3.53], "Si199–H284": [3.16, 2.48, 1.85, 1.51, 1.45, 1.44, 1.44], "Si215–F283": [2.28, 2.46, 2.28, 1.79, 1.63, 1.59, 1.59], "F283–H284": [0.99, 0.94, 1.16, 1.76, 2.01, 2.18, 2.2]}}, "r²SCAN": {"distance_along_it_angstrom": [0.0, 0.27, 1.71, 2.56, 2.79, 3.72, 4.88], "uncorrected_energy_eV": [0.0, 0.04, 0.7, -0.76, -1.24, -2.33, -2.57], "lengths_angstrom": {"Si199–Si215": [2.49, 2.5, 2.8, 2.94, 2.98, 3.26, 3.49], "Si199–H284": [3.16, 3.02, 1.86, 1.54, 1.5, 1.44, 1.44], "Si215–F283": [2.29, 2.35, 2.38, 1.94, 1.75, 1.61, 1.6], "F283–H284": [1.0, 0.99, 1.17, 1.84, 1.86, 2.11, 2.21]}}}, "hydrogen's_vibrations_in_r²SCAN": {"moving_atoms_with_all_others_held": ["H284"], "harmonic_modes_per_cm": {"start": [936, 1212, 2374], "top": ["644i", 1036, 1410], "end": [854, 1102, 2432]}, "zero_point_energy_to_add_eV": {"barrier": {"H": -0.129, "D": -0.091}, "reverse_barrier": {"H": -0.12, "D": -0.085}, "reaction_energy": {"H": -0.008, "D": -0.006}}}, "electrons_in_HSE06": {"gap of 4H-SiC, eV": 3.13, "start": {"iao_charges": {"F283": -0.48, "H284": 0.43, "Si199": 1.36, "Si215": 1.39}, "localised orbitals over the valence edge of 4H-SiC": [{"eV": -0.82, "spin": "both", "filling": 1.0, "largest_shares": {"Si199": 0.1, "Si215": 0.08, "O278": 0.04, "O272": 0.04}}, {"eV": -0.8, "spin": "both", "filling": 1.0, "largest_shares": {"Si199": 0.12, "Si215": 0.1, "O278": 0.05, "O272": 0.05}}]}, "top": {"iao_charges": {"F283": -0.55, "H284": 0.18, "Si199": 1.46, "Si215": 1.59}, "localised orbitals over the valence edge of 4H-SiC": [{"eV": -1.13, "spin": "both", "filling": 1.0, "largest_shares": {"H284": 0.11, "F283": 0.09, "Si199": 0.06, "O272": 0.04}}]}, "end": {"iao_charges": {"F283": -0.54, "H284": -0.19, "Si199": 1.57, "Si215": 1.88}}}, "ends_in_HSE06": {"start": [{"atom": "F283", "bonds_angstrom": {"H284": 0.993}}, {"atom": "H284", "bonds_angstrom": {"F283": 0.993}}, {"atom": "Si199", "bonds_angstrom": {"O274": 1.613, "O272": 1.618, "O280": 1.662, "Si215": 2.486}, "bond_angles_degrees": [92.2, 104.3, 104.3, 105.9, 107.8, 137.2]}, {"atom": "Si215", "bonds_angstrom": {"O278": 1.635, "O253": 1.649, "O250": 1.659, "Si199": 2.486}, "bond_angles_degrees": [98.5, 101.5, 105.1, 107.8, 109.3, 132.3]}], "end": [{"atom": "F283", "bonds_angstrom": {"Si215": 1.59}}, {"atom": "H284", "bonds_angstrom": {"Si199": 1.439}}, {"atom": "Si199", "bonds_angstrom": {"H284": 1.439, "O274": 1.607, "O272": 1.618, "O280": 1.619}, "bond_angles_degrees": [106.4, 109.4, 109.8, 109.8, 110.3, 111.2]}, {"atom": "Si215", "bonds_angstrom": {"O253": 1.58, "F283": 1.59, "O278": 1.606, "O250": 1.606}, "bond_angles_degrees": [101.0, 104.6, 108.1, 112.9, 113.1, 116.9]}]}, "near_atoms_in_HSE06_angstrom": {"start": {"H284": [-0.77, -0.55, -1.12], "F283": [-0.36, -1.04, -0.36], "Si215": [1.67, -0.03, -0.4], "Si199": [0.32, 1.25, 1.24], "O272": [0.59, 0.17, 2.41], "O238": [-1.59, 0.1, -2.05], "O253": [1.5, -0.31, -2.01], "O280": [-1.28, 1.67, 1.43], "O250": [2.06, -1.51, 0.25], "O267": [-2.92, -0.54, 0.14], "O278": [3.02, 0.89, -0.37], "O239": [-1.52, -1.34, 2.44], "Si197": [0.04, -1.24, 2.92], "O274": [1.17, 2.55, 1.68], "Si217": [-2.59, -1.7, 1.26], "Si219": [-3.08, -0.38, -1.45], "Si218": [1.55, -2.89, 0.94], "O254": [0.82, -2.51, 2.33], "O230": [1.05, 2.75, -2.08], "O236": [-2.05, -2.96, 0.39], "O248": [-0.53, 3.71, -0.27], "O241": [-0.78, -3.1, -2.05], "O235": [0.49, -3.75, 0.09], "Si220": [-0.99, -3.74, -0.55], "Si167": [-1.33, 0.25, -3.72], "Si169": [1.67, -0.43, -3.63], "Si193": [-2.41, 2.72, 1.93], "Si205": [0.76, 4.06, -1.16], "Si200": [4.16, 1.27, 0.69], "Si188": [1.52, 4.11, 1.56], "O224": [1.86, 4.41, -0.04]}, "top, those over 0.1 Å from the start": {"H284": [0.0, 0.0, 0.0], "F283": [-0.33, -1.09, -0.18], "Si215": [1.74, -0.19, -0.47], "Si199": [0.19, 1.28, 1.33], "O238": [-1.57, 0.22, -2.09], "O253": [1.59, -0.42, -2.05], "O280": [-1.36, 1.7, 1.55], "O250": [2.15, -1.58, 0.27], "O278": [2.88, 0.93, -0.29], "Si219": [-2.97, -0.34, -1.46], "Si193": [-2.5, 2.78, 1.95]}, "end, those over 0.1 Å from the start": {"H284": [0.31, 1.59, 0.13], "F283": [0.29, -0.58, -0.2], "Si215": [1.83, -0.49, -0.58], "Si199": [-0.02, 1.65, 1.53], "O272": [0.56, 0.37, 2.32], "O253": [1.85, -0.55, -2.16], "O280": [-1.63, 1.72, 1.7], "O250": [2.4, -1.83, 0.1], "O278": [2.62, 0.83, -0.12], "Si197": [0.1, -1.09, 2.83], "O274": [0.67, 2.94, 2.2], "Si219": [-2.96, -0.35, -1.47], "Si218": [1.65, -3.0, 0.95], "O254": [0.97, -2.3, 2.22], "O236": [-1.95, -2.86, 0.37], "O248": [-0.67, 3.71, -0.26], "O241": [-0.68, -3.05, -2.03], "Si169": [1.75, -0.5, -3.77], "Si193": [-2.71, 2.87, 1.97], "Si205": [0.67, 3.99, -1.11], "Si200": [3.95, 1.22, 0.74], "Si188": [1.3, 4.34, 1.7], "O224": [1.71, 4.31, 0.08]}}, "other_routes_in_r²SCAN": ["Its top lies 1.11 eV under the given one's, and in it Si199–F283 also breaks, Si215–H284 also breaks, Si199–Si215 doesn't change as named and F283–H284 doesn't change as named.", "Its top lies 0.36 eV over the given one's."], "run_times": ["r²SCAN relaxation in our DFT code (282 atoms): 48 s on 16 vCPUs (AMD EPYC).", "r²SCAN single point with a search for lower states in our DFT code, 5 runs (281 to 283 atoms): 100 to 272 s each on 16 vCPUs (AMD EPYC, Intel Xeon).", "sketches of the reaction's routes from a model of springs: 5 s on 2 vCPUs (AMD EPYC).", "searches for saddles and their ends with a learned potential, and not DFT (283 atoms): 64 s on one shared H100.", "r²SCAN single point in our DFT code, 5 runs (283 atoms): 35 to 109 s each on 16 vCPUs (AMD EPYC, Intel Xeon).", "r²SCAN relaxation of a reaction's end in our DFT code, 13 runs (281 to 283 atoms): 51 to 322 s each on 16 vCPUs (AMD EPYC, AMD EPYC 9755, AMD EPYC 9R45, Intel Xeon).", "search of the reaction's routes with the learned potential PET-MAD (283 atoms): 842 s on 16 vCPUs (Intel Xeon).", "r²SCAN elastic band in our DFT code, 4 runs (283 atoms): 635 to 2,536 s each on 16 vCPUs (AMD EPYC, Intel Xeon).", "HSE06 relaxation in our DFT code (282 atoms): 221 s on 16 vCPUs (AMD EPYC).", "HSE06 single point with a search for lower states in our DFT code (282 atoms): 29 s on one H200.", "HSE06 relaxation of a reaction's end in our DFT code, 3 runs (281 to 283 atoms): 13 to 15 s each on one H100.", "HSE06 elastic band in our DFT code (283 atoms): 95 s on one H100.", "HSE06 single point with a search for lower states in our DFT code, 4 runs (281 to 283 atoms): 30 to 32 s each on one H100.", "HISS single point with a search for lower states in our DFT code, 4 runs (281 to 283 atoms): 45 to 46 s each on one H100.", "HISS single point with a search for lower states in our DFT code (282 atoms): 53 s on one H200.", "RPBE single point with a search for lower states in our DFT code, 5 runs (281 to 283 atoms): 92 to 299 s each on 16 vCPUs (AMD EPYC, Intel Xeon).", "r²SCAN+rVV10 single point with a search for lower states in our DFT code, 5 runs (281 to 283 atoms): 80 to 381 s each on 16 vCPUs (AMD EPYC, AMD EPYC 9755, Intel Xeon).", "r²SCAN displacements of hydrogen in our DFT code, 3 runs (283 atoms): 203 to 482 s each on 16 vCPUs (Intel Xeon)."]}